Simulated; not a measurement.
{"material": "amorphous B₆₅N₃₅ at 2.547 g/cm³", "family": "covalent amorphous films", "design": {"base": "B", "second": "N", "second_percent": 35, "third": null, "third_percent": 0, "fourth": null, "fourth_percent": 0, "packing": 79}, "nominal_atomic_percent": {"B": 65.0, "N": 35.0}, "method": "Learned potentials (NEPs) cooled 6 melts of about 100 atoms (starting temperature 3800 to 4000 K) at 8.4 to 140 K/ps, at the design's density. Of several coolings of each, the amorphous one of lowest energy was annealed by the learned potential PET-MAD. The amorphous ones were 5 from NEP89. r²SCAN+rVV10 then relaxed each glass's atoms at 0 K. Springs hindered gas molecules from forming while it was hot, and where there is Si they also hinder any O from bonding to C or H. The density is an input. So fast a quench leaves far more dangling bonds than a real film has, and the composition may really crystallise or unmix. VASP then calculated the cells in r²SCAN+rVV10 at one k-point, without spin. A cell counts as relaxed if no force is over 0.15 eV/Å. A learned potential proposes how the ions follow a strain or a field, and directions in which it slides are pinned. That can leave one cell's modulus a fifth too high. The moduli are Voigt's averages, an upper bound. Neighbours are counted within 0.4 Å of the sum of their covalent radii but not across four-membered rings, and their means are over the atoms other than hydrogen. The mean bond length averages each kind of bond's median, and leaves out bonds to hydrogen. The formation energy is from the elements' crystals and molecules, whose runs had their own cutoff and k-meshes, with no correction. The electrons' responses are plain r²SCAN's. The spectrum is of independent electrons on a finer mesh, with the empty bands raised by HSE06's shift. The index is at 633 nm, from ε∞ in a finite field, with that spectrum's dispersion. A defect's absorption can pull a cell's index below √ε∞.", "check_against_measurements": {"summary": "Against measurements on deposited films, at their measured densities, this method's mean error, and its root-mean-square error in a change, were: Young's modulus 15% high and 31% (9 cases, and 4 with no value); index 31% high and 76% (10 cases, and 7 with no value); dielectric constant κ 4% low and 23% (13 cases, and 1 with no value). Over amorphous materials of all sorts, they were 1% high and 2% for 50 bond lengths, and 1% high and 13% for 53 coordination numbers. The index did no better than predicting no change. No formation energy or thermal conductivity was compared.", "properties": {"Young's modulus": {"bar": "missed, with an error in a change of 31%, against a bar of 22% and 143% for predicting no change", "least_change_taken_as_resolved": "37%"}, "dielectric constant κ": {"bar": "missed, with an error in a change of 23%, against a bar of 15% and 40% for predicting no change", "least_change_taken_as_resolved": "27%"}, "mean bond length": {"bar": "missed, with an error in a change of 2.7% among films, against a bar of 2% and 22% for predicting no change", "least_change_taken_as_resolved": "4%"}, "mean coordination number": {"bar": "missed, with an error in a change of 13% (15% among films), against a bar of 10% and 69% for predicting no change", "least_change_taken_as_resolved": "17%"}}, "failed": {"refractive index": "an error in a change of 76%, against a bar of 3.5% and 18% for predicting no change"}}, "caution": "Some of these results are doubtful; see the notes after them.", "density_g_per_cm3": {"mean": 2.547, "standard_error": 0.0, "cells": 5}, "youngs_modulus_gpa": {"mean": 325.323, "standard_error": 13.213, "cells": 5}, "mean_coordination": {"mean": 3.948, "standard_error": 0.014, "cells": 5}, "mean_bond_length_angstrom": {"mean": 1.604, "standard_error": 0.004, "cells": 5}, "formation_energy_ev_per_atom": {"mean": -0.542, "standard_error": 0.014, "cells": 5}, "pressure_gpa": {"mean": 1.941, "standard_error": 1.379, "cells": 5}, "reuss_lower_bound_on_youngs_modulus_gpa": 291.816, "neighbours": {"B": {"B": {"number": 2.48, "median_distance_angstrom": 1.777}, "N": {"number": 1.797, "median_distance_angstrom": 1.485}}, "N": {"B": {"number": 3.337, "median_distance_angstrom": 1.485}}}, "notes_on_the_results": {"remarks": ["1 of the 6 melts ended with crystallites or stacked layers, and is left out.", "Cell 1 gave no response to a field. The electrons didn't reach self-consistency.", "Cell 2 gave no response to a field. Its ε∞ was very uneven or far too large, as a level in the gap can make it, and is left out.", "Cell 3 gave no response to a field. Its ε∞ was very uneven or far too large, as a level in the gap can make it, and is left out.", "Cell 4 gave no ions' response. The learned potential, which proposes the ions' moves, kept sliding into other minima.", "HSE06's highest filled and lowest empty levels at Γ, which may be a defect's, lie 0.73, 0.94, 1.20, 1.64 eV apart in the cells. It puts the six levels on each side of the gap 0.64 eV further apart, on average, than r²SCAN does."]}, "run_times": ["melt and quenches on learned NEPs in LAMMPS, and an anneal on PET-MAD-S 1.6, 6 runs (100 atoms): 3,308 to 3,522 s each on 4 vCPUs (Intel Xeon).", "r²SCAN+rVV10 relaxation in VASP, 5 runs (100 atoms): 243 to 571 s each on 16 vCPUs (AMD EPYC, Intel Xeon).", "r²SCAN response to a field in VASP, with no result: 2,645 s on 16 vCPUs (AMD EPYC).", "r²SCAN+rVV10 elastic constants in VASP, 5 runs (100 atoms): 588 to 1,321 s each on 16 vCPUs (AMD EPYC, Intel Xeon).", "HSE06 levels in VASP, 4 runs (100 atoms): 39 to 75 s each on 16 vCPUs (AMD EPYC, Intel Xeon).", "r²SCAN optical spectrum in VASP, 4 runs (100 atoms): 180 to 306 s each on 16 vCPUs (AMD EPYC, Intel Xeon).", "r²SCAN response to a field in VASP, 3 runs (100 atoms): 649 to 905 s each on 16 vCPUs (AMD EPYC).", "r²SCAN+rVV10 force constants in VASP, with no result, 2 runs: 338 to 401 s each on 16 vCPUs (AMD EPYC, Intel Xeon).", "r²SCAN+rVV10 force constants in VASP (100 atoms): 312 s on 16 vCPUs (Intel Xeon)."]}